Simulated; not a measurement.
{"formula": "KTlO2", "space_group": "R-3m", "property": "effective masses", "method": {"name": "r²SCAN without spin–orbit coupling or phonons, as the bare bands' conductivity masses, averaged over each edge's carriers at 300 K", "program": "The DFT code and BoltzTraP2 26.3.1", "known_error": "In our tests against HSE06 with spin–orbit coupling, r²SCAN's mean masses were 8% off for the electrons of 12 semiconductors and 13% off for the holes of nine, which were mostly too light."}, "notes": ["A carrier's mass is the harmonic mean over directions.", "The distance to the next band is the least at one k-point, among the states within 0.1 eV of the edge.", "Spin–orbit coupling on its heavy atoms can change the masses markedly.", "Coordinates of k are in the reciprocal axes of the conventional cell.", "The remaining notes are on the crystal's structure and ground state.", "The gap in r²SCAN is typically 20 to 30% too narrow, by our tests."], "values": {"electron_mass_mₑ": 0.33, "electron_masses_by_direction_mₑ": {"in the ab plane": 0.31, "along c": 0.4}, "electron_density_of_states_mass_mₑ": 0.33, "effective_density_of_conduction_states_at_300_K_per_cm3": 4.7e+18, "conduction_bottom_at": "Γ", "distance_to_the_next_conduction_band_eV": 4.41, "hole_mass_mₑ": 2.0, "hole_masses_by_direction_mₑ": {"in the ab plane": 1.5, "along c": 5.5}, "hole_density_of_states_mass_mₑ": 7.4, "effective_density_of_valence_states_at_300_K_per_cm3": 5e+20, "valence_top_at": "zone-boundary point k = (0, 0, 1.5)", "distance_to_the_next_valence_band_eV": 0.0}, "structure": {"cell": {"a": 3.449, "c": 18.302}, "sites": [["K", "3a", 0, 0, 0], ["Tl", "3b", 0, 0, 0.5], ["O", "6c", 0, 0, 0.232]], "relaxed_in": "r²SCAN", "starting_structure": "a calculated one from the Materials Project"}, "ground_state": {"method": "r²SCAN", "program": "dft", "energy_above_hull_meV_per_atom": 0, "magnetic_order": "none"}, "notes_on_the_results": {"notes": ["Two bands meet at the valence top."]}, "run_times": {"this_property": ["r²SCAN single point with band energies, 5 runs (4 atoms, 196 k-points): from 5 s (bands at 98 k-points) to 7 s (bands at 292 k-points) on 4 vCPUs (AMD EPYC), summing to 29 s.", "BoltzTraP2, band interpolation and Boltzmann transport (4 atoms, 3 bands, 601 irreducible k-points): 11 s on 4 vCPUs (AMD EPYC).", "Together these used 2.7 vCPU-minutes."]}}